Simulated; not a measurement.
{"step": "CoCl2* + Si* → CoCl* + SiCl*", "face": "Co(0001)", "about": "Part of a network of reactions for the thermal atomic layer deposition of Co on itself. The slab was cut from the crystal at rev-vdW-DF2's lattice (a = 2.478, c = 4.003 Å), and is 6.0 Å thick, with its lowest 50% of atoms held. It's a magnet in rev-vdW-DF2, with up to 1.7 μB on an atom, and the learned potentials that proposed its structures take no spin. In rev-vdW-DF2's tests of this slab with Cl, CO and an adatom, a finer k-mesh than the energies' moved an energy of adsorption by up to 0.02 eV (1.2%), a wider cell (where the site was the same) by 0.01 eV (0.7%), and more held layers by 0.02 eV (0.9%), where the percentages are of those energies' mean size. r²SCAN+rVV10 makes the clean slab a stronger magnet than rev-vdW-DF2 does (1.80 μB an atom against 1.67), and can stand apart on it: counted from CH₄ and H₂, it puts a C atom 0.67 eV higher, against at most 0.13 on the pure metals without spin.", "method": "Plane-wave PAW DFT in our DFT code. rev-vdW-DF2 made the structures and vibrations, from starts that learned potentials proposed, and r²SCAN+rVV10, optB88-vdW and RPBE are single points on those structures. optB88-vdW is close kin to rev-vdW-DF2, so their agreement shows little, and RPBE has no dispersion, so it binds large fragments too weakly. A star marks what is adsorbed. Each fragment is alone in its cell on a clean face, where a film that grows is crowded and rough. Energies are electronic, with no zero-point energy unless they say so. The slab is Co64, with its lowest 32 atoms held, in a cell of 0.85 nm² by 22.5 Å, with a dipole correction. Its k-mesh is 2×2 shifted for structures and 3×3 shifted for energies, which are extrapolated from a Gaussian smearing of 0.2 eV. Each energy had a search for lower electronic states. rev-vdW-DF2's also tested for a magnet, and the other methods have spin only where it found one. Wavenumbers are with the slab held still, so by the reduced mass the stretch of a bond to one of its atoms is too low, by up to about half where that atom is much the lighter. Reactants and products are each at their lowest found, and apart, from runs that aren't among those timed here. For a metal complex that any cycle doses, a whole silane, H2, O2, O3 and N2O, that is only among the forms in which it lands from the gas. Atoms count as bonded within 1.22 times the sum of their covalent radii plus 0.1 Å, and hollows of different stacking aren't told apart.", "search": "The learned potential PET-MAD began 36 scans and 80 guesses with the bonds half made, and refined the lowest. Another learned potential climbed from 32 copies of the lowest tops. DFT tried 3 of the lowest paths, and a lower one may exist. Moves between sites and conformers are taken to be faster than the step. One calculator jumped between all these structures, which is the likely cause of any warning on its trajectory's energy.", "known_errors": ["Against 15 barriers of small molecules on Ru, Rh, Ir and NiAl, derived from measurements (three are those of functionals that match molecular beams, one of them RPBE), the mean absolute error was 0.41 eV (46% of the mean size) in rev-vdW-DF2, 0.50 (55%) in r²SCAN+rVV10, 0.35 (39%) in optB88-vdW and 0.16 (18%) in RPBE. On average rev-vdW-DF2 put the 7 from the gas 0.56 eV (77%) too low, the 5 splittings on the surface 0.29 eV (31%) too low and the 3 recombinations 0.28 eV (22%) too high. In rev-vdW-DF2, 29 differences between them of over 0.2 eV (0.87 on average) were 58% off, and 86% had the right sign. So rev-vdW-DF2 missed our pass mark (0.2 eV and 25%, with differences under 50% off and 85% right in sign). RPBE met it. Trends between faces are barely tested. No measured case had a halogen, a precursor or a large ligand, or was on Mo or a silicide.", "In all 26 whole reactions that were checked against tabulated enthalpies (of metal halides, carbonyls and RuO₄), all four methods put the way from the gaseous precursor to the film too far uphill, by a mean 1.6 to 1.9 eV a molecule (47% to 57% of the mean size). Their spread doesn't show this error, and how it's shared among the steps is unknown.", "A random 162 steps were searched again on PET-MAD alone, about three times as hard and from another seed. In rev-vdW-DF2 its top was over 0.1 eV lower (about 14% of a typical barrier) in 24, and that much higher in 11. Only 10 of the lower ones were converged saddles that lead to the products, and those were at most 0.5 eV lower.", "As a test of the program alone, VASP made r²SCAN+rVV10 single points on the same structures for 1099 steps of smaller fragments without spin. Its barriers differed from our DFT code's by a mean 0.004 eV (0.6% of their mean size), and by at most 0.03."], "outcome": "The top is a saddle that was converged on DFT's forces, with a negative curvature along its mode. DFT relaxations from its two sides gave the structures before and after it. Those could stop at 0.05 eV/Å, so either may be a shelf and no true minimum. It's the highest point of a path of several stages, not all of which DFT followed.", "top_above_the_reactants_eV": {"rev-vdW-DF2": 0.38, "r²SCAN+rVV10": 0.09, "optB88-vdW": 0.41, "RPBE": 0.15, "range": "0.32 eV, 124% of their mean size (0.32 eV without RPBE)"}, "reaction_energy_eV": {"rev-vdW-DF2": 0.14, "r²SCAN+rVV10": 0.01, "optB88-vdW": 0.13, "RPBE": -0.5, "range": "0.64 eV, 328% of their mean size (0.13 eV without RPBE)", "signs": "differ, but only by RPBE's"}, "rates": {"about": "By transition-state theory, at kT/h over the highest in free energy of the top and the two sides, with no tunnelling, diffusion or count of equivalent paths. Where two fragments meet, a constant is per site, and is to be multiplied by both coverages. The adsorbate's atoms vibrate harmonically on a rigid slab, with imaginary modes and those under 50 cm⁻¹ raised to that, which understates the entropy of what is loosely bound.", "°C": [200, 300, 400], "forward": {"rev-vdW-DF2_zero_point_change_to_the_top_eV": -0.01, "rev-vdW-DF2_prefactor_over_the_top_at_300_°C_per_s": "1.1e+13", "log10_rate_constant_per_s": {"rev-vdW-DF2": [9.1, 9.8, 10.3], "r²SCAN+rVV10": [12.1, 12.3, 12.4], "optB88-vdW": [8.8, 9.6, 10.1], "RPBE": [11.5, 11.8, 12.0], "range": [3.3, 2.7, 2.3], "range_without_RPBE": [3.3, 2.7, 2.3]}}, "backward": {"rev-vdW-DF2_zero_point_change_to_the_top_eV": -0.02, "rev-vdW-DF2_prefactor_over_the_top_at_300_°C_per_s": "2.9e+12", "log10_rate_constant_per_s": {"rev-vdW-DF2": [10.1, 10.5, 10.8], "r²SCAN+rVV10": [11.7, 11.9, 12.0], "optB88-vdW": [9.7, 10.2, 10.5], "RPBE": [5.7, 6.9, 7.7], "range": [6.0, 5.0, 4.3], "range_without_RPBE": [2.0, 1.7, 1.5]}}}, "in_rev-vdW-DF2": {"apart": {"CoCl2*": "Co to 4 Co; Cl to 1 Co (×2)", "Si*": "Si to 3 Co", "CoCl*": "Co to 3 Co", "SiCl*": "Si to 3 Co"}, "along_the_path": {"before": {"eV_against_the_top_on_the_structures_mesh": -0.21, "parting_Co1–Cl2_Å": 2.38, "forming_Cl2–Si4_Å": 2.21, "bonded": "Co to 3 Co; Cl to 3 Co; Si to 3 Co"}, "top": {"eV_against_the_top_on_the_structures_mesh": 0.0, "parting_Co1–Cl2_Å": 4.01, "forming_Cl2–Si4_Å": 2.07, "bonded": "Co to 3 Co; Cl to 3 Co; Si to 4 Co"}, "after": {"eV_against_the_top_on_the_structures_mesh": -0.08, "parting_Co1–Cl2_Å": 4.61, "forming_Cl2–Si4_Å": 2.06, "bonded": "Co to 3 Co; Cl to 2 Co; Si to 3 Co"}}, "at_the_top": {"bonds_to_the_slab_Å": {"Co1–Co(s)": [2.22, 2.26, 2.32], "Cl3–Co(s)": [2.45, 2.48, 2.57], "Si4–Co(s)": [2.16, 2.17, 2.55, 2.63]}, "own_bonds_Å": {"Co1–Cl3": 2.44, "Cl2–Si4": 2.07}, "bader_charge_e": -0.04, "bader_charges_e": {"Co1": 0.25, "Cl2": -0.73, "Cl3": -0.54, "Si4": 0.98}, "work_function_eV": {"clean": 5.21, "with_it": 4.92}, "d_band_centre_of_the_bonded_atoms_when_clean_eV": -1.39, "moment_of_the_cell_μB": {"clean": 106.89, "with_it": 107.39}, "largest_move_of_a_slab_atom_Å": 0.16, "wavenumbers_cm-1": "61i 48 55 58 79 105 125 195 213 221 244 578", "structure_Å": "Co1 0.00 0.00 1.73; Cl2 -2.95 -1.87 3.70; Cl3 1.30 -2.04 2.08; Si4 -3.05 -1.85 1.64; Co(s) -1.25 -0.76 0.06; Co(s) 1.40 -0.71 0.03; Co(s) 0.11 1.49 0.04; Co(s) 0.12 -2.88 0.05; Co(s) 2.64 -2.86 0.04; Co(s) -3.65 -0.60 -0.03; Co(s) -2.31 -2.95 -0.06; Co(s) -4.79 -2.84 0.06"}}, "run_times": ["a search for a fragment's poses with the learned potential PET-MAD (67 atoms): 636 s on 16 vCPUs (Intel Xeon).", "a search for a step's saddles with the learned potential PET-MAD (68 atoms): 3,270 s on 16 vCPUs (AMD EPYC).", "rev-vdW-DF2 search for a saddle and its ends in our DFT code, with the learned potential PET-MAD choosing the steps (68 atoms): 2,744 s on 16 vCPUs (AMD EPYC).", "rev-vdW-DF2 relaxation of a slab in our DFT code (64 atoms): 82 s on 16 vCPUs (Intel Xeon).", "rev-vdW-DF2 single point on a slab in our DFT code, with a search for lower electronic states, 3 runs (64 to 68 atoms): 138 to 294 s each on 16 vCPUs (AMD EPYC, Intel Xeon).", "r²SCAN+rVV10 single point on a slab in our DFT code, with a search for lower electronic states, 2 runs (64 to 68 atoms): 241 to 527 s each on 16 vCPUs (AMD EPYC).", "optB88-vdW single point on a slab in our DFT code, with a search for lower electronic states, 2 runs (64 to 68 atoms): 277 to 302 s each on 16 vCPUs (Intel Xeon).", "RPBE single point on a slab in our DFT code, with a search for lower electronic states, 2 runs (64 to 68 atoms): 124 to 167 s each on 16 vCPUs (AMD EPYC, Intel Xeon).", "searches for saddles and their ends with a learned potential, and not DFT (68 atoms): 6 s on one shared H100.", "rev-vdW-DF2 force constants of an adsorbate by finite differences in our DFT code (68 atoms): 508 s on 16 vCPUs (AMD EPYC)."]}